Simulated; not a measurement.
{"formula": "AgInS2", "space_group": "R3m", "property": "band gap under pressure", "method": {"name": "r²SCAN, from cells of slightly less and more volume with the shape and atoms relaxed, at 0 K", "program": "dft", "known_error": "In our tests of r²SCAN on nine mostly stiff crystals without moments, the gap's dE/d ln V was on average 1.0 eV from the measured one and its dE/dP 7 meV per GPa, though a soft crystal's error per GPa can be many times that."}, "notes": ["The remaining notes are on the crystal's structure and ground state.", "r²SCAN puts Cu's and Ag's filled d levels too high, so such a compound's gap is typically 0.6 to 1.1 eV too narrow, and can close."], "structure": {"cell": {"a": 3.825, "c": 20.758}, "sites": [["Ag", "3a", 0, 0, 0], ["In", "3a", 0, 0, 0.1519], ["S", "3a", 0, 0, 0.4098], ["S", "3a", 0, 0, 0.8832]], "relaxed_in": "r²SCAN", "starting_structure": "a calculated one from the Materials Project"}, "values": {"gap_slope_with_pressure_meV_per_GPa": 49.8, "gap_slope_with_log_volume_eV": -3.45, "least_direct_gap_slope_with_log_volume_eV": -3.85, "hydrostatic_bulk_modulus_GPa": 69.2}, "measured": ["Measured on AgInS2 (chalcopyrite, I-42d): bulk modulus 54.1 GPa."], "ground_state": {"method": "r²SCAN", "program": "dft", "energy_above_hull_meV_per_atom": 59, "band_gap_eV": 1.01, "magnetic_order": "none"}, "notes_on_the_results": {"notes": ["With 2% less and more volume (steps of 0.02 in ln V), and the shape and atoms relaxed, the pressure changes by +1.45 and −1.32 GPa, which is a bulk modulus of 69.2 GPa. Each 1% of volume changes a by 0.41% and c by 0.19%.", "The r²SCAN gap changes by +70 meV when squeezed and by −68 meV when stretched, so dE/d ln V is −3.45 eV and dE/dP is 49.8 meV per GPa.", "The least direct gap changes by +78 meV when squeezed and by −76 meV when stretched, so its dE/d ln V is −3.85 eV and its dE/dP is 55.6 meV per GPa.", "The remaining notes are on the crystal's structure and ground state.", "The crystal lies 59 meV per atom above another structure of this formula, a measured one (COD 1509402) in space group I-42d."]}, "run_times": {"this_property": ["r²SCAN relaxation in a fixed cell, 5 runs (4 atoms, 500 k-points): from 14 s (1 step) to 26 s (4 steps) on 4 vCPUs (Intel Xeon), summing to 1.7 min.", "r²SCAN single point with band energies, 3 runs (4 atoms): from 7 s (108 k-points, bands at 36 k-points) to 9 s (256 k-points, bands at 47 k-points) on 4 vCPUs (Intel Xeon), summing to 24 s.", "Together these used 8.3 vCPU-minutes."]}}